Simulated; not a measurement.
{"formula": "RbLi2Be2H7", "space_group": "Pnma", "property": "spin–orbit splittings at the band edges", "method": {"name": "r²SCAN with spin–orbit coupling", "program": "dft", "known_error": "In our tests on 11 semiconductors with no atom heavier than tellurium, r²SCAN's split-off energies were typically 5% under the measured ones (in Carrier and Wei, arXiv:cond-mat/0403409), while its gaps are usually too narrow, and its spin splittings have had only one test against measurement (Sakano et al., arXiv:1205.3005)."}, "notes": ["The bands, and so the gap, were made self-consistent with spin–orbit coupling, with no atom moved.", "The crystal has an inversion, which with time reversal keeps every level twofold, so no band's spins are split.", "Coordinates of k are in the reciprocal axes of the conventional cell.", "The remaining notes are on the crystal's structure and ground state.", "The gap in r²SCAN is typically 20 to 30% too narrow, by our tests."], "values": {"r²SCAN_gap_without_the_coupling_eV": 4.73, "r²SCAN_gap_with_the_coupling_eV": 4.73, "valence_top_at": "Γ", "conduction_bottom_at": "zone-boundary point k = (0, 0.5, 0.5)", "valence_spin_splitting_meV": 0, "valence_spin_splitting_coefficient_α_eV_Å": 0, "conduction_spin_splitting_meV": 0, "conduction_spin_splitting_coefficient_α_eV_Å": 0}, "structure": {"cell": {"a": 9.5, "b": 12.078, "c": 4.676}, "sites": [["Rb", "4c", 0.1291, 0.25, 0.2245], ["Li", "8d", 0.1309, 0.5093, 0.6893], ["Be", "8d", 0.1201, 0.6336, 0.2429], ["H", "4c", 0.3535, 0.25, 0.8186], ["H", "8d", 0.006, 0.1018, 0.6147], ["H", "8d", 0.1169, 0.6217, 0.9427], ["H", "8d", 0.2326, 0.5754, 0.3816]], "relaxed_in": "r²SCAN", "starting_structure": "a guess, made by putting other elements into another crystal's structure, and relaxing or resizing it with learned potentials"}, "ground_state": {"method": "r²SCAN", "program": "dft", "energy_above_hull_meV_per_atom": 0, "magnetic_order": "none"}, "notes_on_the_results": {"notes": ["Without the coupling, neither edge is a threefold level that lies clear of the other bands, so no split-off energy is given.", "The remaining notes are on the crystal's structure and ground state.", "The crystal's relaxation began in space group Pc with 48 atoms in the primitive cell, and ended within 0.03 Å of the higher symmetry of space group Pnma."]}, "run_times": {"this_property": ["r²SCAN+SOC single point with band energies (48 atoms, 16 k-points, with a search for the band edges over many further k-points): 43 s on 16 vCPUs (Intel Xeon)."]}}